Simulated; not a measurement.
{"formula": "Mg3ZnO4", "space_group": "Cmmm", "property": "Raman spectrum", "method": {"name": "harmonic modes at Γ, from force constants, Born charges and Raman tensors by perturbation theory in r²SCAN, with Placzek's formula for a powder's areas at 532 nm and 300 K, off resonance", "program": "The DFT code, with our own scripts for the modes, their symmetries and their areas", "known_error": "In our tests on 40 insulators, half of 110 measured Raman lines were met within 1.4%, and nine in ten within 7%; the line of largest area was the one that is measured strongest in 8 of 10 crystals (whose spectra we took from memory), and no efficiency was set against a measured one."}, "notes": ["Strongest means of largest area. Widths aren't calculated, and a narrow line may stand taller.", "Only a few kinds of bond are examined in naming a mode's motion, so it may also stretch others.", "The remaining notes are on the crystal's structure and ground state.", "The gap in r²SCAN is typically 20 to 30% too narrow, by our tests."], "caution": "Some of these results are doubtful; see the notes after them.", "structure": {"cell": {"a": 5.965, "b": 8.44, "c": 2.987}, "sites": [["Mg", "2a", 0, 0, 0], ["Mg", "4f", 0.25, 0.25, 0.5], ["Zn", "2b", 0.5, 0, 0], ["O", "4h", 0.2452, 0, 0.5], ["O", "4i", 0, 0.2473, 0]], "relaxed_in": "r²SCAN", "starting_structure": "a calculated one from the Alexandria database"}, "values": {"lines_allowed_by_symmetry": 6, "strongest_line_cm-1": 578, "strongest_line_percent_of_area": 31, "strongest_line_efficiency_1e-9_per_cm_per_sr": 6.9, "total_efficiency_1e-9_per_cm_per_sr": 23, "lines": [{"frequency_cm-1": 325, "symmetry": "B2g", "area_percent_of_strongest": 85, "kinetic_energy_and_motion": "O 100%; stretches Zn–O and Mg–O"}, {"frequency_cm-1": 325, "symmetry": "Ag", "area_percent_of_strongest": 85, "kinetic_energy_and_motion": "O 100%; stretches Zn–O and Mg–O"}, {"frequency_cm-1": 350, "symmetry": "B3g", "area_percent_of_strongest": 28, "kinetic_energy_and_motion": "O 100%; stretches Mg–O"}, {"frequency_cm-1": 351, "symmetry": "B1g", "area_percent_of_strongest": 9, "kinetic_energy_and_motion": "O 100%; stretches Mg–O"}, {"frequency_cm-1": 560, "symmetry": "B1g", "area_percent_of_strongest": 19, "kinetic_energy_and_motion": "O 100%; stretches Mg–O"}, {"frequency_cm-1": 578, "symmetry": "Ag", "area_percent_of_strongest": 100, "kinetic_energy_and_motion": "O 100%; stretches Zn–O and Mg–O"}], "optical_modes_by_where_symmetry_allows_them": {"Raman": "2Ag + 2B1g + B2g + B3g", "infrared": "4B1u + 5B2u + 5B3u", "neither Raman nor infrared": "Au"}, "mean_electronic_permittivity": 3.35}, "ground_state": {"method": "r²SCAN", "program": "dft", "energy_above_hull_meV_per_atom": 24, "magnetic_order": "none"}, "notes_on_the_results": {"notes": ["The line at 325 cm⁻¹ is 85% as strong as the strongest, so a small error could make them change places.", "In the vibration at 578 cm⁻¹, with the largest move of an atom taken as 0.1 Å, the first-order changes of length include 0.00 to +0.08 Å for Mg–O (2.09 to 2.11 Å long, and changing most at 2.09) and −0.08 to −0.07 Å for Zn–O (2.13 Å long).", "For the three strongest lines, the sites with at least 15% of the kinetic energy are: O1 (64%) and O2 (36%) in the Ag line at 578 cm⁻¹; O1 (100%) in the B2g line at 325 cm⁻¹; O2 (64%) and O1 (36%) in the Ag line at 325 cm⁻¹. An element's sites are numbered in the structure's order.", "A separate calculation of its harmonic spectrum, by frozen waves, found no imaginary mode at its own wavevectors."]}, "run_times": {"this_property": ["r²SCAN DFPT Γ-point phonons, permittivity and Born charges with their ground state (8 atoms, 120 k-points, further k-points of its own for the field's response): 10 s on 16 vCPUs (AMD EPYC).", "r²SCAN DFPT Raman tensors and χ⁽²⁾ with their ground state (8 atoms, 54 k-points, 200-point k-mesh for the density and further k-points of its own for the field's response): 18 s on 16 vCPUs (AMD EPYC).", "Together these used 7.5 vCPU-minutes."]}}